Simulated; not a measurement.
{"formula": "Sc3PtSi3", "space_group": "Pnma", "property": "dilute substitutional solute", "of": {"solute": "As"}, "method": {"name": "r²SCAN supercell, relaxed in a fixed cell and corrected for its strain", "program": "dft", "known_error": "In pure non-magnetic metals, plain r²SCAN missed 22 measured heats of solution by 0.13 eV on average and up to 0.5, 32 changes of volume by 0.6 Å³ and up to 3.8, with transition metals' the worst, and 18 bindings with a vacancy by 0.07 eV and up to 0.2, and all three heats at saturation were 0.3 to 0.7 eV too high; no compound was checked."}, "notes": ["One atom of As took the place of one of Si or Sc or Pt in a supercell of 84 atoms that repeats every 10.2 Å, and the atoms were relaxed in the fixed cell. Each of seven unlike sites was calculated.", "An element's sites are numbered in the order in which the structure lists them.", "The values leave out spin–orbit coupling."], "caution": "The crystal's structure or ground state is in some doubt; see the notes after the results.", "values": {"replaces": "Si", "site": ["Si", "4c", 0.0428, 0.25, 0.6892], "heat_of_solution_from_its_element_eV": -1.68, "chemical_potential_of_the_replaced_atom_for_that_heat_from_its_element_eV": -1.2, "heat_of_solution_at_saturation_eV": 0.92, "change_of_volume_Å3_per_solute_atom": 1.5}, "structure": {"cell": {"a": 11.692, "b": 4.034, "c": 10.21}, "sites": [["Sc", "4c", 0.0213, 0.25, 0.1238], ["Sc", "4c", 0.0992, 0.25, 0.4198], ["Sc", "4c", 0.3009, 0.25, 0.1581], ["Pt", "4c", 0.1787, 0.25, 0.8864], ["Si", "4c", 0.0428, 0.25, 0.6892], ["Si", "4c", 0.3246, 0.25, 0.5162], ["Si", "4c", 0.3441, 0.25, 0.7468]], "relaxed_in": "r²SCAN", "starting_structure": "a calculated one from the Materials Project"}, "ground_state": {"method": "r²SCAN", "program": "dft", "energy_above_hull_meV_per_atom": 0, "magnetic_order": "none"}, "notes_on_the_results": {"notes": ["Its heat of solution on Si1 is −1.68 eV, counted from black As (space group Cmce, not its usual form), so dissolving it gives off heat. That is for the growth of the host that favours the solute most, with a chemical potential, counted from the element at 0 K, of −1.20 eV for Si, in equilibrium with solid ScPt from OQMD and solid Sc₅Si₃ from the Materials Project. The heat would be −1.24 eV on Si2, −1.11 eV on Si3, 0.27 eV on Sc2, 1.26 eV on Sc3, 1.30 eV on Pt and 1.86 eV on Sc1, in the growth that favours each. So those differences needn't be site preferences. The As prefers the site of Si1 to that of Pt by 3.09 eV where the host is grown poorest in Si, the site of Si1 to that of Sc2 by 0.74 eV where it is poorest in Sc, and the site of Si1 to that of Sc2 by 0.75 eV where it is poorest in Pt. At saturation the heat on Si1 is 0.92 eV, with chemical potentials, counted from the elements at 0 K, of −1.72 eV for As and −0.33 eV for Si, in equilibrium with solid Sc₂PtSi₂ from OQMD and solid ScAs from the Materials Project. That heat depends on how stable solid Sc₂PtSi₂ really is, for which only a predicted structure was used. The higher the heat at saturation, the less dissolves.", "With the As on Si1, relaxing moves the nearest atoms: 1 Si by 0.07 Å outwards; 1 Pt by 0.16 Å outwards; 7 Sc by 0.01 Å outwards on average. The As ends 0.10 Å off the site, and as nearest neighbours has 1 Si at 2.49 Å, 7 Sc at 2.75 to 2.93 Å and 1 Pt at 2.82 Å. By the cell's stress and the host's bulk modulus, each atom of As would swell the crystal by 1.5 Å³, or 9% of a mean atom's volume. This state has no moments, and no run started with one on the solute.", "On Si2 the As would change the volume by +2.3 Å³, and has 1 Si at 2.43 Å, 2 Pt at 2.53 Å and 6 Sc at 2.72 to 2.91 Å. On Si3 it would change the volume by +2.1 Å³, and has 2 Si at 2.44 to 2.49 Å, 1 Pt at 2.52 Å and 6 Sc at 2.77 to 2.86 Å. On Sc2 it would change the volume by +3.8 Å³, ends 0.96 Å off the site, and has 1 Si at 2.34 Å and 2 Sc at 2.78 Å. On Sc3 it would change the volume by +4.2 Å³, ends 0.96 Å off the site, and has 2 Si at 2.40 Å and 3 Sc at 2.75 to 2.84 Å. On Pt it would change the volume by +5.3 Å³, and has 4 Si at 2.49 to 3.08 Å and 1 Sc at 2.98 Å.", "No site between the atoms was calculated. Each cell was relaxed again after the As had been pushed 0.3 Å off its place, so that no symmetry could hold it. That gained no more than 0.02 eV. A lower form may still have been missed. Zero-point motion and the entropy of vibrations are left out.", "The remaining notes are on the crystal's structure and ground state.", "Learned potentials relaxed some other structures of this formula and put them higher, and DFT didn't calculate them, so one may still be lower."]}, "run_times": {"this_property": ["Choice of a supercell: 3 s on 16 vCPUs (AMD EPYC).", "r²SCAN single point (28 atoms, 360 k-points): 95 s on 4 vCPUs (Intel Xeon 6975P-C).", "r²SCAN single point, 16 runs: from 24 s (28 atoms, 360 k-points) to 23 min (84 atoms, 120 k-points, spin-polarised) on 16 vCPUs, summing to 1.9 h.", "r²SCAN relaxation in a fixed cell, 22 runs (84 atoms, 3×3×3 k-mesh): from 64 s (4 steps) to 24 min (spin-polarised, 6 steps) on 16 vCPUs, summing to 75 min.", "Together these used 50 vCPU-hours.", "Its runs, timed or not, include those on the perfect crystal, but not any shared ones behind its elements' energies and its competing phases."]}}